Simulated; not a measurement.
{"material": "amorphous SiO₂/largely crystalline HfO₂ with an oxide layer of 75% Sc and 25% In", "family": "dipole layers between amorphous silica and largely crystalline hafnia", "design": {"dopant": "Sc", "codopant": "In", "share": 25}, "added_cations_1e14_per_cm2": {"In": 1.81, "Sc": 5.44}, "method": "Learned potentials made this structure. NEP89 quenched the two films, and PET-MAD relaxed them, and then, with every mass set to 25 u, melted the middle of the stack at 5000 K, held it at 3200 K for 4.5 ps, cooled it to 1400 K in 9 ps and then to 100 K, and relaxed it. r²SCAN at 500 eV (PAW, Γ point, dipole correction) then relaxed it for up to 12 steps, towards 0.12 eV/Å. Atoms tagged 0 stayed where the potentials put them, and those tagged 2 moved as one body. The undoped stacks' and crystalline oxides' values were calculated beforehand in the DFT code, with the same PAW files. A threshold shift is the vacuum step of a blank, which is the same stack with a layer of HfO₂, less this stack's.", "check_against_measurements": "This method missed its check: for six elements, differences between mean shifts were 0.32 V off, where 0.25 was allowed and predicting no change gives 0.44. That supports a large change's direction, and not its size. The other quantities are unchecked. No measured shift was compared for In. Measured with Sc alone, in other stacks: −0.05 V for a whole film of its oxide, with fixed charge taken out (Adachi et al., ECS Transactions 11(4), 157, 2007).", "limits": "There is no silicon channel, gate metal or fixed charge, and the layer was put at the interface by hand. The potentials have no explicit long-range electrostatics. PET-MAD's energies favour large dipoles more than r²SCAN's do, so it probably exaggerates differences between layers. The slab's free faces can set its gap. The melt's height is fixed by an assumed volume for each oxide, which the added thickness mostly repeats.", "note": "This is one small glass. Its step scatters from glass to glass by 0.6 to 1.2 V, depending on the layer, so only the mean of many is a prediction. A state's shares are as the DFT code divides it among the atoms, and another division would give other shares.", "zero_of_the_shifts": "The blank only adds HfO₂ to HfO₂, which should shift nothing, yet its vacuum step lies 0.26 ± 0.05 V from that of the stack with no layer, for an unknown cause. So the zero of these shifts is unsure by about that much, and those from the blank were mostly more negative than the measured ones. This layer's mean shift is negative from the blank and positive from the stack with no layer, so the calculation doesn't show which way it moves a threshold.", "threshold_shift_of_all_cells_V": {"mean": -0.006, "standard_error": 0.071, "cells": 124, "mean_from_the_stack_with_no_layer": 0.261}, "r2SCAN": {"vacuum_step_hafnia_less_silica_eV": -2.227, "slab_gap_eV": 3.593, "highest_filled_state_shares": {"Si": 0.02, "O": 0.94, "Hf": 0.02, "Sc": 0.02, "In": 0.0}, "lowest_empty_state_shares": {"Si": 0.02, "O": 0.45, "Hf": 0.03, "Sc": 0.09, "In": 0.4}, "threshold_shift_V": 1.266, "largest_force_left_eV_per_angstrom": 0.095, "dopants": {"In": {"effective_coordination_number": 4.12, "oxygen_bond_angstrom": 2.08, "share_of_its_oxygens_on_Si": 0.44, "share_of_its_oxygens_on_Hf": 0.22}, "Sc": {"effective_coordination_number": 4.54, "oxygen_bond_angstrom": 2.038, "share_of_its_oxygens_on_Si": 0.17, "share_of_its_oxygens_on_Hf": 0.74}}, "Si_O_Si_bridges": 45, "oxygens_on_one_Si": 6, "O_O_bonds": 0}, "structure_from_the_learned_potentials": {"cell_angstrom": [10.5, 10.5, 29.0], "elements": "Si O Si O O Si Si O Si O O O O Si O Si O O O O Si O Si O O Si Si Si O O O O Si O O Si O O O Si O O O Si O Si O O O O O O O Si Si O O O O O O O Si Si Si O Si O O Si O O Hf Hf Hf Hf Hf O O O Hf Hf O Hf Hf O O O O O O Hf O O O O O O Hf Hf O Hf O O O O O O Hf O O O Hf O Hf O Hf Hf O O O O O Hf O Hf O O O O O Hf Hf O Hf Hf O O O O O O O O O O O O Sc O Sc Sc O In Sc O In O O Sc O O Sc O", "tags": "11110010100100000000010111100001010100101010001010110011000111111111001122212222211122112112121211111212111212122212112122121212122112212111212211111111111111111111", "positions_angstrom": [[6.865, 4.755, 9.127], [4.123, 1.401, 12.374], [0.254, 1.816, 11.255], [9.958, 9.696, 14.586], [0.617, 8.298, 5.83], [5.634, 7.336, 8.51], [4.168, 5.098, 10.584], [6.863, 6.361, 8.96], [9.478, 0.395, 13.666], [8.092, 10.269, 7.906], [0.619, 5.64, 5.966], [4.906, 8.115, 9.697], [3.835, 1.949, 5.34], [0.667, 4.243, 6.796], [4.625, 6.351, 7.684], [8.202, 0.136, 6.312], [4.425, 3.103, 7.581], [7.179, 9.641, 5.5], [0.771, 4.534, 8.394], [8.822, 2.155, 8.54], [4.677, 1.736, 8.42], [5.32, 4.468, 9.594], [8.435, 2.931, 7.174], [10.343, 0.67, 12.336], [9.605, 1.765, 14.582], [2.15, 9.037, 11.946], [3.387, 2.333, 11.272], [1.352, 7.004, 6.426], [7.817, 1.752, 6.189], [5.42, 7.312, 5.338], [9.778, 3.491, 6.474], [2.0, 9.756, 10.462], [3.579, 0.453, 5.983], [7.238, 2.568, 11.997], [2.006, 3.444, 6.363], [4.975, 7.902, 11.293], [9.753, 10.49, 5.831], [1.272, 7.04, 8.059], [2.038, 9.914, 13.248], [5.799, 8.831, 5.904], [6.272, 8.777, 11.795], [2.869, 7.014, 5.877], [1.787, 2.261, 11.351], [7.788, 0.97, 8.955], [6.238, 1.427, 8.744], [0.658, 9.84, 6.328], [7.895, 4.414, 10.297], [2.009, 0.063, 5.773], [0.073, 6.311, 10.286], [0.725, 9.852, 7.937], [7.825, 0.088, 10.401], [7.954, 10.441, 13.021], [3.978, 0.544, 7.561], [3.627, 3.347, 6.185], [10.199, 7.748, 11.003], [0.156, 1.012, 9.843], [5.976, 8.555, 7.497], [4.214, 4.76, 5.586], [7.401, 4.099, 7.696], [10.152, 8.862, 9.858], [8.764, 8.174, 11.723], [3.874, 1.865, 9.804], [8.3, 3.735, 11.721], [1.249, 5.871, 9.217], [7.744, 9.49, 11.638], [3.791, 3.881, 11.562], [0.695, 10.028, 9.516], [8.36, 4.872, 12.876], [4.566, 9.791, 5.422], [4.319, 6.324, 6.082], [9.784, 3.083, 11.432], [2.745, 5.63, 9.888], [6.819, 4.345, 22.13], [9.406, 2.592, 23.228], [4.156, 9.594, 23.221], [1.124, 2.771, 15.559], [9.408, 9.592, 23.226], [8.26, 0.846, 23.654], [5.41, 6.093, 21.646], [2.688, 6.094, 21.841], [1.572, 4.345, 22.132], [5.149, 6.123, 19.522], [4.043, 4.308, 19.702], [10.358, 2.562, 19.455], [9.406, 6.091, 23.228], [5.45, 4.348, 23.605], [3.673, 6.109, 17.991], [1.307, 4.293, 19.977], [0.2, 7.847, 23.594], [1.816, 7.795, 16.232], [2.318, 4.333, 16.206], [1.573, 7.846, 22.125], [3.955, 0.852, 19.722], [8.258, 4.345, 23.656], [3.794, 2.491, 17.796], [0.199, 4.34, 23.602], [1.088, 5.927, 17.962], [1.257, 0.866, 19.884], [2.569, 7.878, 18.179], [2.602, 4.302, 18.238], [4.883, 0.646, 14.796], [6.822, 7.84, 22.126], [7.281, 0.999, 16.316], [2.685, 2.597, 21.845], [6.528, 0.88, 19.958], [9.729, 7.038, 15.782], [6.367, 2.674, 18.008], [0.161, 2.587, 21.646], [2.475, 0.805, 18.14], [7.94, 6.091, 21.835], [6.53, 7.872, 20.034], [5.407, 2.603, 21.645], [6.823, 0.845, 22.127], [2.685, 9.596, 21.833], [10.329, 9.557, 19.508], [5.449, 0.846, 23.593], [7.754, 0.712, 18.238], [5.058, 9.606, 19.549], [8.259, 7.838, 23.654], [9.278, 4.488, 19.414], [7.935, 2.597, 21.84], [3.009, 7.849, 23.652], [9.29, 7.655, 19.444], [4.156, 2.596, 23.231], [1.321, 7.826, 19.922], [1.57, 0.845, 22.127], [4.029, 7.848, 19.738], [3.009, 0.843, 23.652], [1.09, 9.579, 17.973], [0.158, 9.596, 21.641], [5.45, 7.845, 23.598], [7.63, 4.293, 18.252], [5.078, 2.552, 19.576], [3.009, 4.348, 23.662], [4.158, 6.096, 23.231], [0.015, 6.074, 19.627], [5.408, 9.591, 21.638], [6.676, 6.145, 18.117], [9.261, 0.801, 19.7], [6.529, 4.331, 20.014], [0.165, 6.09, 21.648], [3.644, 9.597, 17.938], [0.199, 0.84, 23.6], [7.932, 9.592, 21.844], [8.919, 2.51, 17.83], [0.943, 7.923, 12.034], [3.648, 8.425, 11.993], [10.416, 4.378, 15.213], [8.21, 2.655, 15.693], [7.936, 4.608, 16.309], [0.022, 8.873, 16.194], [2.986, 0.78, 14.164], [1.161, 2.644, 17.927], [6.012, 1.61, 13.249], [5.411, 1.867, 16.214], [6.419, 9.581, 18.078], [8.784, 5.586, 14.672], [6.372, 2.935, 14.876], [2.072, 0.948, 16.119], [7.596, 7.963, 18.353], [2.141, 2.553, 14.019], [4.923, 6.272, 11.453], [1.084, 5.944, 15.944], [9.008, 9.553, 17.789]]}, "structure_after_r2SCAN": {"cell_angstrom": [10.5, 10.5, 29.0], "elements": "Si O Si O O Si Si O Si O O O O Si O Si O O O O Si O Si O O Si Si Si O O O O Si O O Si O O O Si O O O Si O Si O O O O O O O Si Si O O O O O O O Si Si Si O Si O O Si O O Hf Hf Hf Hf Hf O O O Hf Hf O Hf Hf O O O O O O Hf O O O O O O Hf Hf O Hf O O O O O O Hf O O O Hf O Hf O Hf Hf O O O O O Hf O Hf O O O O O Hf Hf O Hf Hf O O O O O O O O O O O O Sc O Sc Sc O In Sc O In O O Sc O O Sc O", "tags": "11110010100100000000010111100001010100101010001010110011000111111111001122212222211122112112121211111212111212122212112122121212122112212111212211111111111111111111", "positions_angstrom": [[6.869, 4.752, 9.125], [4.16, 1.371, 12.372], [0.257, 1.766, 11.278], [9.919, 9.468, 14.508], [0.617, 8.298, 5.83], [5.634, 7.336, 8.51], [4.156, 5.072, 10.58], [6.863, 6.361, 8.96], [9.482, 0.238, 13.663], [8.092, 10.269, 7.906], [0.619, 5.64, 5.966], [4.883, 8.094, 9.698], [3.835, 1.949, 5.34], [0.667, 4.243, 6.796], [4.625, 6.351, 7.684], [8.202, 0.136, 6.312], [4.425, 3.103, 7.581], [7.179, 9.641, 5.5], [0.771, 4.534, 8.394], [8.822, 2.155, 8.54], [4.677, 1.736, 8.42], [5.327, 4.457, 9.604], [8.435, 2.931, 7.174], [10.306, 0.607, 12.333], [9.652, 1.539, 14.667], [2.126, 8.995, 11.922], [3.398, 2.299, 11.28], [1.352, 7.004, 6.426], [7.817, 1.752, 6.189], [5.42, 7.312, 5.338], [9.778, 3.491, 6.474], [1.991, 9.714, 10.445], [3.579, 0.453, 5.983], [7.261, 2.544, 11.981], [2.006, 3.444, 6.363], [4.95, 7.868, 11.288], [9.753, 10.49, 5.831], [1.272, 7.04, 8.059], [2.002, 9.878, 13.222], [5.799, 8.831, 5.904], [6.24, 8.755, 11.793], [2.869, 7.014, 5.877], [1.802, 2.166, 11.398], [7.788, 0.97, 8.955], [6.238, 1.427, 8.744], [0.658, 9.84, 6.328], [7.917, 4.386, 10.274], [2.009, 0.063, 5.773], [0.056, 6.288, 10.268], [0.725, 9.852, 7.937], [7.806, 0.073, 10.402], [7.928, 10.381, 13.02], [3.978, 0.544, 7.561], [3.627, 3.347, 6.185], [10.171, 7.719, 10.977], [0.146, 0.989, 9.856], [5.976, 8.555, 7.497], [4.214, 4.76, 5.586], [7.401, 4.099, 7.696], [10.134, 8.846, 9.848], [8.732, 8.14, 11.688], [3.874, 1.852, 9.807], [8.32, 3.708, 11.697], [1.249, 5.868, 9.209], [7.719, 9.45, 11.607], [3.763, 3.858, 11.559], [0.683, 10.008, 9.51], [8.387, 4.883, 12.818], [4.566, 9.791, 5.422], [4.319, 6.324, 6.082], [9.813, 3.052, 11.462], [2.739, 5.622, 9.892], [6.68, 4.135, 22.137], [9.268, 2.382, 23.235], [4.017, 9.384, 23.228], [1.069, 2.561, 15.551], [9.27, 9.382, 23.233], [8.121, 0.636, 23.661], [5.271, 5.883, 21.652], [2.549, 5.884, 21.848], [1.434, 4.135, 22.139], [5.029, 5.918, 19.527], [3.925, 4.102, 19.72], [10.26, 2.357, 19.46], [9.267, 5.881, 23.235], [5.311, 4.138, 23.612], [3.573, 5.902, 18.004], [1.189, 4.084, 19.987], [0.061, 7.637, 23.601], [1.704, 7.574, 16.24], [2.203, 4.151, 16.23], [1.434, 7.635, 22.132], [3.841, 0.647, 19.715], [8.119, 4.135, 23.663], [3.708, 2.305, 17.804], [0.06, 4.13, 23.609], [0.988, 5.73, 17.98], [1.146, 0.65, 19.885], [2.458, 7.668, 18.182], [2.49, 4.099, 18.249], [4.912, 0.527, 14.754], [6.683, 7.63, 22.133], [7.267, 0.837, 16.322], [2.547, 2.387, 21.852], [6.409, 0.679, 19.967], [9.625, 6.843, 15.824], [6.282, 2.469, 18.018], [0.022, 2.377, 21.653], [2.391, 0.599, 18.126], [7.801, 5.881, 21.841], [6.408, 7.682, 20.036], [5.268, 2.393, 21.652], [6.684, 0.635, 22.134], [2.546, 9.386, 21.84], [10.23, 9.354, 19.498], [5.31, 0.636, 23.6], [7.659, 0.507, 18.252], [4.948, 9.397, 19.545], [8.121, 7.628, 23.661], [9.17, 4.298, 19.432], [7.796, 2.387, 21.847], [2.87, 7.639, 23.658], [9.174, 7.447, 19.439], [4.017, 2.386, 23.238], [1.202, 7.631, 19.929], [1.431, 0.635, 22.134], [3.908, 7.643, 19.748], [2.87, 0.633, 23.659], [0.99, 9.384, 17.955], [0.019, 9.386, 21.648], [5.311, 7.635, 23.604], [7.522, 4.09, 18.286], [4.97, 2.349, 19.572], [2.87, 4.138, 23.669], [4.019, 5.885, 23.237], [-0.101, 5.876, 19.634], [5.27, 9.381, 21.645], [6.561, 5.942, 18.146], [9.152, 0.591, 19.715], [6.407, 4.122, 20.03], [0.026, 5.88, 21.654], [3.545, 9.377, 17.941], [0.061, 0.63, 23.607], [7.793, 9.382, 21.851], [8.834, 2.322, 17.873], [0.911, 7.9, 12.01], [3.619, 8.376, 11.997], [10.256, 4.138, 15.276], [8.248, 2.492, 15.739], [7.839, 4.442, 16.366], [-0.071, 8.672, 16.169], [3.015, 0.689, 14.133], [1.066, 2.422, 17.934], [6.084, 1.484, 13.2], [5.424, 1.731, 16.17], [6.318, 9.391, 18.078], [8.651, 5.4, 14.711], [6.454, 2.776, 14.853], [2.057, 0.773, 16.097], [7.487, 7.76, 18.345], [2.121, 2.442, 14.033], [4.911, 6.242, 11.459], [0.962, 5.732, 15.949], [8.911, 9.352, 17.789]]}, "run_times": ["melt and quench of 2 cells with the learned potential PET-MAD, 64 runs (164 atoms): 2,433 to 5,319 s each on 4 vCPUs (AMD EPYC, Intel Xeon).", "r²SCAN relaxation, 126 runs (164 atoms): 102 to 1,076 s each on 16 vCPUs (AMD EPYC, Intel Xeon).", "HSE06 single point, 4 runs (164 atoms): 652 to 1,494 s each on 16 vCPUs (AMD EPYC, Intel Xeon)."]}